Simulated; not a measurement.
{"formula": "HfTi2Bi", "space_group": "P4/mmm", "property": "magnetic ground state among collinear orders", "method": {"name": "r²SCAN", "program": "dft", "known_error": "On metals with no moment on V to Ni or in an f shell in our tests, it told rightly whether a magnet has a net moment or is an antiferromagnet in 4 of 7, gave moments to 7 of 18 that have no magnetic order, and made weak magnets' moments several times too large. Its competing phases and elements may have used any of our builds. Put on one zero, their energies agreed within 0.13 meV per atom in nine of ten, but about one magnetic run in fifty ended in another state."}, "notes": ["The moments are spins alone, and a site's is that within a sphere whose radius is about 0.4 of its atom's shortest bond.", "The values with spin–orbit coupling rest on a further run, with no atom moved and the spins started along c. All the others leave it out.", "r²SCAN can give a metal moments that are too large, or that the real one lacks, and can choose the wrong order."], "caution": "Some of these results are doubtful; see the notes after them.", "values": {"magnetic_order": "antiferromagnetic", "kind_of_order_is_decided_in_this_method": true, "net_moment_μB_per_formula_unit": 0.0, "site_moments_μB": {"Ti": [0.92, -0.92]}, "with_spin_orbit": {"sizes_of_spin_moments_μB": {"Ti": 0.94}}, "without_it_on_the_same_k_points": {"sizes_of_spin_moments_μB": {"Ti": 0.93}}, "list_of_orders": [{"order": "the ground state's order (spins opposed in all of the Ti–Ti pairs at 3.10 Å and all at 3.57 Å)", "energy_meV_per_magnetic_atom": -18.1}, {"order": "no moments", "energy_meV_per_magnetic_atom": 0}]}, "structure": {"cell": {"a": 3.573, "c": 6.342}, "sites": [["Hf", "1a", 0, 0, 0], ["Ti", "2h", 0.5, 0.5, 0.2549], ["Bi", "1b", 0, 0, 0.5]], "relaxed_in": "r²SCAN", "starting_structure": "a calculated one from the Alexandria database"}, "ground_state": {"method": "r²SCAN", "program": "dft", "energy_above_hull_meV_per_atom": 49}, "notes_on_the_results": {"notes": ["By their coarse meshes of k-points, the list's energies can be several meV off.", "Spins are opposed in all of the Ti–Ti pairs at 3.11 Å and in all at 3.23 Å. The spins form alternating (112) layers, 2.0 Å apart.", "This is the lowest state found from nine collinear starts. The list's distances and energies, per Ti, are from rougher runs with fewer k-points, on the structure relaxed from parallel spins. With the two compared states relaxed and with the full k-points, this state lies 21 meV per Ti below the state without moments."]}}